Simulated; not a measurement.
{"reaction": "Zn(acac)2(thf) → Zn(acac)2 + THF", "what": "Loss of thf from bis(acetylacetonato)(tetrahydrofuran)zinc as a neutral molecule, in the gas", "ligands": {"acac": "acetylacetonato", "thf": "tetrahydrofuran"}, "about": "Each species is calculated as one uncharged molecule in vacuum, in its lowest form found, whatever its form in a real solid, liquid or vapour. Molecules are chosen to fill series, and some have never been made.", "series": ["Loss of L from Zn(acac)2L as a neutral molecule, in the gas", "Loss of thf from Zn(thf)Z2 as a neutral molecule, in the gas"], "method": {"program": "The DFT code, in Gaussian basis sets, with all electrons and scalar relativity (X2C).", "structures": "Shapes, conformers and spins were searched with the learned potential OrbMol-v2. The lowest few of each spin were then relaxed in PBE0-D3(BJ), which also gave the harmonic vibrations. That used x2c-TZVPPall on C and H, and the energies' basis on other atoms.", "energies": "Single points on those structures, each with a search for lower electronic states, in x2c-TZVPPall (quadruple zeta from K on) with added diffuse functions, and with no counterpoise correction. Open shells are unrestricted, and so is a singlet where that lowers it. Each species has the spin that is lowest in ωB97M-V, which is the main method. ωB97M(2) is a double hybrid.", "thermal_terms": "An ideal gas at 1 bar, of rigid rotors with PBE0-D3(BJ)'s unscaled harmonic vibrations. The entropy of modes under about 100 cm⁻¹ is damped by Grimme's formula. Only one conformer counts, so entropies and free energies of floppy molecules are rough. All the methods share these terms, and the spin–orbit shift.", "charges_and_bond_orders": "Intrinsic charges and spin populations come from the DFT code's own form of intrinsic atomic orbitals, and bond orders are Wiberg–Mayer indices in similar orbitals.", "spin_orbit_coupling": "Only degenerate radicals' first-order lowering is counted, from their PBE0 orbitals, or for a free atom from the DFT code's built-in PBE atom."}, "check_against_measurements": "This reaction counts as unchecked, as the check had too few cases like it. On 25 measured binding enthalpies of neutral ligands (mostly CO on transition metals, and amines and ethers on group 13), ωB97M-V is off by a mean of 13 kJ/mol (12%), and misses the marks that were set beforehand.", "check_of_the_search": "Of 139 random reactions that were searched again, with 2.5 times the effort and other random starts, 0 of 263 species and 2 of 32 saddles came out over 4 kJ/mol lower. The largest fall in a barrier was 41 kJ/mol (13%). The reaction enthalpies moved by a mean of 0.1 kJ/mol (0.04%). That leaves out 1 whose repeat hadn't ended.", "products_less_reactants": {"enthalpy_at_298_K_kJ_per_mol": {"ωB97M-V": 28.9, "PBE0-D3(BJ)": 19.9, "r²SCAN-D4": 25.3, "ωB97M(2)": 27.3}, "agreement": "The 4 values agree on its sign. They span 9 kJ/mol, or 31% of ωB97M-V's.", "its_parts_kJ_per_mol": {"ωB97M-V electronic energy": 35.1, "spin–orbit shift": 0.0, "PBE0-D3(BJ) zero-point energy": -4.4, "heating to 298 K": -1.9}, "PBE0-D3(BJ)_entropy_at_298_K_J_per_mol_K": 159, "ωB97M-V_Gibbs_energy_at_1_bar_kJ_per_mol": {"298 K": -18, "500 K": -53, "700 K": -87}, "D3(BJ)_dispersion's_part_of_PBE0's_value_kJ_per_mol": 25.0}, "the_broken_bond_in_PBE0-D3(BJ)": {"ligand": "thf", "distances_Å": {"Zn–O": 2.353}, "bond_order": 0.08, "relaxed_force_constant_N_per_m": 14, "ligand's_intrinsic_charge_e": 0.02, "ligand's_Bader_charge_e": 0.03, "electronic_energy_to_part_the_unrelaxed_fragments_kJ_per_mol": 53, "their_relaxation_afterwards_kJ_per_mol": {"the rest": -26, "the ligand": -1}}, "ceilings_on_the_rate": {"method": "A rough ceiling, as no path was searched: the equilibrium constant, times the rate at which the two products would rejoin if every collision of hard spheres 5 Å across did so, and at most kT/h. A barrier to rejoining, a change of spin or the need to line up makes the real rate lower, perhaps by powers of ten. It's the forward rate alone, in the high-pressure limit, so a small molecule at a reactor's pressure can be far slower, and a surface far faster. The rates aren't checked against measurements, and an error of 10 kJ/mol changes one 8-fold at 300 °C. The methods share their entropies, whose error can be tenfold too, and isn't in the spread.", "200 °C": "In every method it's at the cap that kT/h sets, 10^13.0 per s, so the energies don't limit it.", "300 °C": "In every method it's at the cap that kT/h sets, 10^13.1 per s, so the energies don't limit it.", "400 °C": "In every method it's at the cap that kT/h sets, 10^13.1 per s, so the energies don't limit it."}, "species": [{"species": "Zn(acac)2(thf)", "name": "bis(acetylacetonato)(tetrahydrofuran)zinc", "formula": "C14H22O5Zn", "spin": "singlet", "starts_relaxed": {"by the learned potential": 56, "by DFT, until clearly higher": 4}, "in_PBE0-D3(BJ)": {"bonds_to_the_centre": [{"ligand": "acac", "count": 1, "binds": "by 2 of its 2 possible donor atoms", "distances_Å": {"Zn–O": [1.939, 2.027]}, "sum_of_those_bonds'_orders": 0.4, "ligand's_intrinsic_charge_e": -0.77}, {"ligand": "acac", "count": 1, "binds": "by 2 of its 2 possible donor atoms", "distances_Å": {"Zn–O": [1.961, 1.972]}, "sum_of_those_bonds'_orders": 0.38, "ligand's_intrinsic_charge_e": -0.78}, {"ligand": "thf", "count": 1, "distances_Å": {"Zn–O": 2.353}, "bond_order": 0.08, "relaxed_force_constant_N_per_m": 14, "ligand's_intrinsic_charge_e": 0.02}], "angles_degrees": {"O–Zn–O": [81, 87, 88, 92, 96, 98, 127, 134, 173]}, "centre's_charge_e": {"intrinsic": 1.53, "Bader": 1.42}, "dipole_moment_D": 1.53, "highest_filled_level_eV": -6.35, "orbital_gap_eV": 5.34, "zero_point_energy_kJ_per_mol": 904.3, "entropy_at_298_K_J_per_mol_K": 695, "strongest_harmonic_infrared_bands_[cm⁻¹,km/mol]": [[1452, 384], [1517, 338], [1571, 879], [1654, 887], [1678, 257]], "atoms_Å": "Zn 0.000 0.000 0.000; C -2.891 2.431 2.069; C -1.934 1.963 1.009; O -1.351 0.875 1.233; C -1.758 2.758 -0.140; C -0.916 2.452 -1.204; C -0.837 3.398 -2.366; O -0.179 1.421 -1.307; H -3.355 3.385 1.827; H -3.666 1.674 2.203; H -2.356 2.514 3.017; H -2.323 3.677 -0.202; H -1.473 4.272 -2.239; H -1.126 2.871 -3.277; H 0.199 3.718 -2.495; C -1.441 -3.886 0.772; C -0.600 -2.643 0.843; O -0.814 -1.795 -0.069; C 0.333 -2.526 1.883; C 1.214 -1.456 2.102; C 2.146 -1.522 3.277; O 1.320 -0.419 1.388; H -1.179 -4.617 1.534; H -2.490 -3.605 0.885; H -1.335 -4.335 -0.217; H 0.379 -3.344 2.588; H 2.058 -2.453 3.834; H 3.172 -1.400 2.926; H 1.933 -0.682 3.941; C 1.433 -3.024 -2.286; C 0.620 -2.114 -3.220; C 1.217 -0.742 -2.961; O 1.565 -0.765 -1.582; C 2.159 -2.040 -1.359; H 0.782 -3.692 -1.723; H 2.147 -3.638 -2.835; H 0.688 -2.408 -4.268; H -0.431 -2.117 -2.929; H 0.540 0.094 -3.115; H 2.127 -0.585 -3.556; H 3.225 -1.977 -1.607; H 2.059 -2.276 -0.303"}}, {"species": "Zn(acac)2", "name": "bis(acetylacetonato)zinc", "formula": "C10H14O4Zn", "spin": "singlet", "starts_relaxed": {"by the learned potential": 32, "by DFT, until clearly higher": 1}, "in_PBE0-D3(BJ)": {"bonds_to_the_centre": [{"ligand": "acac", "count": 2, "binds": "by 2 of its 2 possible donor atoms", "distances_Å": {"Zn–O": [1.937, 1.938]}, "sum_of_those_bonds'_orders": 0.42, "ligand's_intrinsic_charge_e": -0.77}], "angles_degrees": {"O–Zn–O": [97, 116]}, "centre's_charge_e": {"intrinsic": 1.53, "Bader": 1.39}, "dipole_moment_D": 0.0, "highest_filled_level_eV": -6.66, "orbital_gap_eV": 5.4, "zero_point_energy_kJ_per_mol": 592.5, "entropy_at_298_K_J_per_mol_K": 556, "strongest_harmonic_infrared_bands_[cm⁻¹,km/mol]": [[1449, 467], [1474, 150], [1509, 410], [1575, 941], [1645, 1249]], "atoms_Å": "Zn 0.000 0.000 0.000; C -3.290 -1.869 1.816; C -2.188 -0.886 1.556; O -1.479 -1.131 0.536; C -2.027 0.196 2.430; C -1.056 1.200 2.333; C -1.033 2.287 3.365; O -0.166 1.290 1.436; H -2.858 -2.865 1.930; H -3.947 -1.903 0.944; H -3.874 -1.622 2.700; H -2.718 0.263 3.258; H -1.147 3.251 2.867; H -1.812 2.171 4.115; H -0.056 2.292 3.852; C 3.704 -1.571 -1.196; C 2.396 -0.840 -1.245; O 1.721 -0.873 -0.173; C 2.026 -0.195 -2.431; C 0.846 0.528 -2.646; C 0.616 1.155 -3.988; O -0.078 0.715 -1.800; H 4.316 -1.150 -0.395; H 3.518 -2.616 -0.940; H 4.250 -1.519 -2.135; H 2.716 -0.262 -3.259; H 0.484 2.231 -3.859; H 1.431 0.969 -4.685; H -0.316 0.767 -4.406"}}, {"species": "THF", "name": "tetrahydrofuran", "formula": "C4H8O", "smiles": "C1CCOC1", "spin": "singlet"}], "run_times": ["search over shapes, conformers and spins, with the learned potential OrbMol-v2, 3 runs (13 to 42 atoms): 16 to 585 s each on 4 vCPUs (AMD EPYC).", "PBE0-D3(BJ) relaxations and vibrations, in the DFT code, 2 runs (29 to 42 atoms): 352 to 1,690 s each on 16 vCPUs (AMD EPYC).", "single points in four functionals, with PBE0's charges and bond orders, in the DFT code, 2 runs (29 to 42 atoms): 192 to 487 s each on 16 vCPUs (AMD EPYC).", "PBE0-D3(BJ) relaxations and vibrations, in the DFT code (13 atoms): 22 s on 4 vCPUs (AMD EPYC).", "single points in four functionals, with PBE0's charges and bond orders, in the DFT code (13 atoms): 46 s on 4 vCPUs (AMD EPYC).", "PBE0-D3(BJ) single points of the two unrelaxed fragments, in the DFT code (29 atoms): 21 s on 16 vCPUs (AMD EPYC)."]}